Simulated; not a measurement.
{"formula": "Hf4MnNiP2", "space_group": "Pm", "property": "altermagnetism and spin splitting", "method": {"name": "r²SCAN", "program": "dft", "known_error": "Its classing of a given order agreed with a second analysis for all 137 antiferromagnets in our tests, so it is as sure as the calculated order and structure."}, "notes": ["The values leave out spin–orbit coupling.", "The remaining notes are on the crystal's structure and ground state.", "r²SCAN can give a metal moments that are too large, or that the real one lacks, and can choose the wrong order."], "values": {"is_altermagnet": false, "largest_spin_moment_within_a_sphere_μB": 2.58}, "structure": {"cell": {"a": 5.218, "b": 3.591, "c": 7.471, "beta": 109.52}, "sites": [["Hf", "1a", 0, 0, 0], ["Hf", "1a", 0.4927, 0, 0.4906], ["Hf", "1b", 0.0651, 0.5, 0.6403], ["Hf", "1b", 0.563, 0.5, 0.1433], ["Mn", "1a", 0.4183, 0, 0.8579], ["Ni", "1b", 0.1366, 0.5, 0.2816], ["P", "1a", 0.9229, 0, 0.3566], ["P", "1b", 0.6464, 0.5, 0.7767]], "relaxed_in": "r²SCAN", "starting_structure": "a calculated one from the Open Quantum Materials Database"}, "ground_state": {"method": "r²SCAN", "program": "dft", "energy_above_hull_meV_per_atom": 67, "magnetic_order": "antiferromagnetic"}, "notes_on_the_results": {"notes": ["In the calculated order, spins are parallel out to 7.18 Å, and opposed in all of the Mn–Mn pairs at 7.47 Å and in all at 7.55 Å. The real crystal's pattern can be another.", "It isn't an altermagnet, since a translation takes one spin's atoms to the other's, which makes the two spins' bands the same at every k-point. None of the orders that were searched is one."]}}